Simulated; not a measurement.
{"formula": "Ti2CN", "space_group": "R-3m", "property": "surface energy and work function", "of": {"face": "(0 0 0 1)", "termination": "half a plane of N, with Ti at 1.25 Å beneath it as cut"}, "method": {"name": "r²SCAN on a slab", "program": "dft", "known_error": "In our r²SCAN tests, work functions were 0.2 eV too low on average and up to 0.7 (37 faces of 16 crystals), and five elements' mean surface energies within 21% of measurement; compounds' are untested."}, "notes": ["The surface stress is rough: in our test on one face of a metal, it went from 0.8 to 1.9 N/m with the mesh and the thickness.", "The cut leaves half of one plane on each side, and a face that ends in a whole plane can have very different values.", "The cut breaks 37.9 Ti–N (2.15 Å) and 37.9 Ti–Ti (3.05 Å) bonds per nm², for the two new faces together.", "The slab is bare and stoichiometric. A learned potential (PET-OMat) chose its cut and starting positions, from which r²SCAN relaxed it. A reconstruction may have been missed, and no other thickness was tried."], "caution": "The crystal's structure or ground state is in some doubt; see the notes after the results.", "values": {"surface_energy_J_per_m2": 3.25, "work_function_eV": 5.24, "tensile_surface_stress_averaged_over_directions_N_per_m": -1.9, "outer_atoms_move_out_from_slab_middle_A": {"N": -0.27}}, "structure": {"cell": {"a": 3.023, "c": 14.855}, "sites": [["Ti", "6c", 0, 0, 0.2508], ["C", "3a", 0, 0, 0], ["N", "3b", 0, 0, 0.5]], "relaxed_in": "r²SCAN", "starting_structure": "a calculated one from the Materials Project", "slab": {"atoms": 24, "thickness_A": 14.9, "surface_cell": {"a": 3.02, "b": 5.24, "gamma": 90.0}}}, "ground_state": {"method": "r²SCAN", "program": "dft", "energy_above_hull_meV_per_atom": 8, "magnetic_order": "none"}, "notes_on_the_results": {"notes": ["The remaining notes are on the crystal's structure and ground state.", "The crystal lies 8 meV per atom above another structure of this formula, one from our own calculations in space group I4_1/amd."]}, "run_times": {"this_property": ["The learned potential PET-OMat, first guess at the structure, which DFT may not use (4 atoms): 8 s on 4 vCPUs (AMD EPYC).", "The learned potential PET-OMat, screening and relaxations of candidate slabs, 3 runs (at most 112 atoms): from 19 s (1 face) to 54 s (12 faces) on 16 vCPUs (Intel Xeon), summing to 1.7 min.", "r²SCAN relaxation in a fixed cell (28 atoms, 72 k-points, cell with vacuum, 5 steps): 3 s on one H100 GPU.", "r²SCAN relaxation in a fixed cell, 4 runs (cell with vacuum): from 16 s (24 atoms, 84 k-points, 5 steps) to 1.7 min (48 atoms, 42 k-points, 6 steps) on 16 vCPUs (AMD EPYC), summing to 4.0 min.", "r²SCAN single point (28 atoms, 162 k-points, cell with vacuum): 3 s on one H100 GPU.", "r²SCAN single point, 2 runs (4 atoms): 39 s (5,022 k-points) and 43 s (5,148 k-points) on 4 vCPUs.", "r²SCAN single point, 6 runs: from 18 s (8 atoms, 2,772 k-points) to 2.1 min (48 atoms, 99 k-points, cell with vacuum) on 16 vCPUs (AMD EPYC), summing to 5.4 min.", "Together these used 3.0 vCPU-hours and 7 s of an H100.", "These runs were for 5 cuts of its faces together."]}}